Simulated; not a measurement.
{"formula": "Cd2(CN2)F2", "space_group": "C2/m", "property": "refractive index and optical absorption", "method": {"name": "r²SCAN by independent particles, moved to HSE06's gap, without excitons, local fields, phonons or spin–orbit coupling", "program": "dft", "known_error": "In our tests on 54 crystals with direct gaps over 1.2 eV, it missed the refractive index measured below the gap by 3% on average, while Abbe numbers were about a quarter too high, and absorption near the edge was often only half the measured."}, "notes": ["Local fields, which are strong in a molecule or a molecular ion, would lower the index most along its bonds, and can halve the birefringence.", "The onsets share the error of HSE06's gap. In our tests on 150 semiconductors to which it gave 1 to 4 eV, HSE06 missed the measured gap by 0.3 eV on average, and was up to about 1 eV too narrow in ionic ones.", "The remaining notes are on the crystal's structure and ground state.", "The gap in r²SCAN is typically 20 to 30% too narrow, by our tests."], "values": {"refractive_index_at_long_wavelengths": 1.79, "electronic_permittivity": 3.19, "refractive_index_at_589_nm": 1.82, "refractive_index_at_589_nm_by_polarisation": {"at 21° from c": 1.66, "along b": 1.68, "at 19° from a": 2.09}, "birefringence_at_long_wavelengths": 0.385, "birefringence_at_589_nm": 0.426, "abbe_number": 32, "onset_of_direct_absorption_at_1_per_μm_eV": 4.61, "onset_above_band_gap_eV": 1.14, "onset_of_direct_absorption_at_10_per_μm_eV": 5.27, "direct_absorption_at_589_nm_per_μm": 0, "efficiency_of_an_ideal_solar_cell_0.5_μm_thick_by_direct_absorption_percent": 0.0}, "structure": {"cell": {"a": 9.659, "b": 3.542, "c": 5.94, "beta": 87.67}, "sites": [["Cd", "4i", 0.2824, 0, 0.7515], ["C", "2a", 0, 0, 0], ["N", "4i", 0.1187, 0, 0.0654], ["F", "4i", 0.3432, 0, 0.3874]], "relaxed_in": "r²SCAN", "starting_structure": "a calculated one from the Alexandria database"}, "ground_state": {"method": "r²SCAN", "program": "dft", "energy_above_hull_meV_per_atom": 36, "magnetic_order": "none"}, "notes_on_the_results": {"notes": ["Every transition is moved up by 0.99 eV, which makes the least direct gap 3.82 eV, as in HSE06. The band gap in HSE06 is 3.47 eV, and without phonons nothing is absorbed between the two.", "The transition across r²SCAN's least direct gap, at Γ, is forbidden or nearly so: its Kane energy 2|p|²/m is under 0.01 eV. The first transition at that point whose mean Kane energy is 1 eV or more lies 2.21 eV higher.", "Direct absorption that is under 1 per μm, but can still matter in a thick piece, begins at the least direct gap of 3.82 eV.", "Some polarisation reaches 1 per μm at 4.47 eV, and at 5.16 eV all of them do, a spread of 0.70 eV. The first polarisation lies along b and the last at 26° from c, 90° apart.", "Up to 11 eV, the mean ε₂, smoothed by 0.1 eV, has peaks of 2.9 at 5.6 eV, 4.1 at 7.0 eV and 3.6 at 8.3 eV."]}, "run_times": {"this_property": ["HSE06 single point with band energies (7 atoms, 96 k-points, bands at 3 k-points): 10 s on 16 vCPUs (Intel Xeon).", "r²SCAN single point with independent-particle optics (7 atoms, 162 k-points, 57 bands, k·p interpolation between the k-points): 47 s on 4 vCPUs (Intel Xeon).", "r²SCAN single point with independent-particle optics (7 atoms, 162 k-points, 1 k-point for the optics, 12 empty bands): 15 s on 4 vCPUs (Intel Xeon).", "Together these used 6.8 vCPU-minutes."]}}